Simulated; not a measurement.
{"material": "amorphous Si₉₂Zr₈ oxynitride with 84% N", "family": "silicate glasses and oxynitrides", "design": {"base": "Si", "second": "Zr", "second_percent": 8, "third": null, "third_percent": 0, "fourth": null, "fourth_percent": 0, "nitrogen": 84}, "nominal_atomic_percent": {"N": 49.12, "O": 9.36, "Si": 38.2, "Zr": 3.32}, "method": "The learned potential PET-MAD-S 1.6 cooled 6 melts of about 100 atoms (starting temperature 3500 to 4300 K) at 78 to 94 K/ps, with its pressure corrected to DFT's, to 45% of their starting temperature, and then to 300 K in a few ps. r²SCAN+rVV10 then relaxed each glass's atoms and volume at 0 K. Springs kept the hot anions from pairing. So fast a quench leaves more disorder than a real glass has, and the composition may really crystallise or unmix. VASP then calculated the cells in r²SCAN+rVV10 at one k-point, without spin. A cell counts as relaxed if no force is over 0.15 eV/Å. A learned potential proposes how the ions follow a strain or a field, and directions in which it slides are pinned. That can leave one cell's modulus a fifth too high. The moduli are Voigt's averages, an upper bound. Neighbours are counted within 1.32 times the cation's usual distance to its three nearest anions, and their means are over the cations. The mean bond length averages each kind of bond's median. The formation energy is from the elements' crystals and molecules, whose runs had their own cutoff and k-meshes, with no correction. The electrons' responses are plain r²SCAN's. The spectrum is of independent electrons on a finer mesh, with the empty bands raised by HSE06's shift. Tauc's line is fitted where α is 30,000 to 200,000 per cm, and no gap is given where it ends well below the cells' lowest transitions. The index is at 633 nm, from ε∞ in a finite field, with that spectrum's dispersion.", "check_against_measurements": {"summary": "Against measurements on dense films and bulk glasses of oxides and oxynitrides, this method's mean error, and its root-mean-square error in a change, were: density 1% low and 5% (45 cases); Young's modulus 18% low and 21% (29 cases); index 1% high and 3% (34 cases); dielectric constant κ 3% low and 37% (76 cases); Tauc gap 13% low and 23% (31 cases, and 1 with no value). Over amorphous materials of all sorts, they were 1% high and 2% for 50 bond lengths, and 1% high and 13% for 53 coordination numbers. No formation energy or thermal conductivity was compared.", "properties": {"density": {"bar": "met", "least_change_taken_as_resolved": "12%"}, "Young's modulus": {"bar": "missed, with an error in a change of 21% (23% among films), against a bar of 11% and 64% for predicting no change", "least_change_taken_as_resolved": "26%"}, "refractive index": {"bar": "missed, with an error in a change of 4.1% among films, against a bar of 3.5% and 19% for predicting no change", "least_change_taken_as_resolved": "7%"}, "dielectric constant κ": {"bar": "missed, with an error in a change of 37% (45% among films), against a bar of 15% and 90% for predicting no change", "least_change_taken_as_resolved": "45%"}, "Tauc gap": {"bar": "missed, with an error in a change of 23%, against a bar of 9% and 39% for predicting no change", "least_change_taken_as_resolved": "26%"}, "mean bond length": {"bar": "missed, with an error in a change of 2.7% among films, against a bar of 2% and 22% for predicting no change", "least_change_taken_as_resolved": "4%"}, "mean coordination number": {"bar": "missed, with an error in a change of 13% (15% among films), against a bar of 10% and 69% for predicting no change", "least_change_taken_as_resolved": "17%"}}}, "density_g_per_cm3": {"mean": 3.189, "standard_error": 0.036, "cells": 6}, "youngs_modulus_gpa": {"mean": 211.683, "standard_error": 7.603, "cells": 6}, "refractive_index": {"mean": 2.019, "standard_error": 0.013, "cells": 4}, "static_dielectric_constant": {"mean": 8.748, "standard_error": 0.178, "cells": 4}, "tauc_gap_ev": {"mean": 3.469, "standard_error": 0.136, "cells": 4}, "mean_coordination": {"mean": 4.148, "standard_error": 0.023, "cells": 6}, "mean_bond_length_angstrom": {"mean": 1.782, "standard_error": 0.006, "cells": 6}, "formation_energy_ev_per_atom": {"mean": -1.379, "standard_error": 0.012, "cells": 6}, "reuss_lower_bound_on_youngs_modulus_gpa": 203.351, "neighbours": {"N": {"Si": {"number": 2.75, "median_distance_angstrom": 1.735}, "Zr": {"number": 0.321, "median_distance_angstrom": 2.216}}, "O": {"Si": {"number": 1.911, "median_distance_angstrom": 1.648}, "Zr": {"number": 0.375, "median_distance_angstrom": 2.303}}, "Si": {"N": {"number": 3.539, "median_distance_angstrom": 1.735}, "O": {"number": 0.465, "median_distance_angstrom": 1.648}}, "Zr": {"N": {"number": 4.75, "median_distance_angstrom": 2.216}, "O": {"number": 1.05, "median_distance_angstrom": 2.303}}}, "spectrum": {"note": "Near and below the gap it includes the defect states that so fast a quench leaves.", "photon_energy_ev": [2.5, 3.0, 3.5, 4.0, 4.5, 5.0, 5.5, 6.0, 6.5], "epsilon_2": [0.0, 0.0, 0.009, 0.132, 0.424, 0.62, 0.988, 1.341, 1.737]}, "notes_on_the_results": {"remarks": ["HSE06's highest filled and lowest empty levels at Γ, which may be a defect's, lie 3.74, 3.57, 3.91, 2.81 eV apart in the cells. It puts the six levels on each side of the gap 0.95 eV further apart, on average, than r²SCAN does.", "Tauc's line is fitted to the cells' mean r²SCAN spectrum of independent electrons, raised by that much, where α is 30,000 to 200,000 cm⁻¹. α first reaches 10,000 cm⁻¹ at 3.95 eV and 100,000 cm⁻¹ at 5.35 eV.", "The cells' own indices are 2.055, 1.997, 2.021, 2.002, and those cells' mean density is 3.151 g/cm³."]}, "run_times": ["melt and quench on the learned potential PET-MAD-S 1.6 (with VASP's single points, to correct its pressure), 6 runs (99 to 101 atoms): 9,169 to 11,267 s each on 4 vCPUs (AMD EPYC).", "r²SCAN+rVV10 relaxation in VASP, 6 runs (99 to 101 atoms): 222 to 567 s each on 16 vCPUs (AMD EPYC).", "r²SCAN response to a field in VASP, 4 runs (99 to 101 atoms): 725 to 1,241 s each on 16 vCPUs (AMD EPYC, Intel Xeon).", "r²SCAN+rVV10 force constants in VASP, 4 runs (99 to 101 atoms): 510 to 806 s each on 16 vCPUs (AMD EPYC).", "r²SCAN+rVV10 elastic constants in VASP, 6 runs (99 to 101 atoms): 475 to 3,313 s each on 16 vCPUs (AMD EPYC, Intel Xeon).", "HSE06 levels in VASP, 4 runs (99 to 101 atoms): 105 to 266 s each on 16 vCPUs (AMD EPYC).", "r²SCAN optical spectrum in VASP, 4 runs (99 to 101 atoms): 346 to 780 s each on 16 vCPUs (AMD EPYC, Intel Xeon)."]}